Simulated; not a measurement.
{"formula": "NaMn2AsO6", "space_group": "R3", "property": "electric field gradients and quadrupole couplings", "method": {"name": "r²SCAN+U (U = 1.7 eV on Mn)", "program": "dft", "known_error": "In our tests on 74 crystals, none a known magnet or with a U, 83 quadrupole couplings lay typically 10% from the measured ones, but small ones can be far off, and in four salts with nearly degenerate d orbitals Fe's Mössbauer splittings were mostly 1.6 to 3 times too large."}, "notes": ["The gradients are for atoms at rest. Vzz is the tensor's principal value of largest size. A coupling is the size of eQVzz/h, for the isotope's tabulated quadrupole moment Q (Stone, IAEA, INDC(NDS)-0833, 2021). A site's number counts its element's sites in the structure's order.", "The gradients are those of the magnetic state, whose order, uneven filling of the orbitals or slight distortion can give a site a gradient or an asymmetry that the structure's symmetry forbids. Where it makes a site's atoms differ, the largest is given. An NQR line leaves out the hyperfine field of that order, which would split it.", "The remaining notes are on the crystal's structure and ground state.", "In our tests on oxides, the gap in r²SCAN with a U missed measured ones by 0.5 eV on average, and was about as often too wide as too narrow.", "r²SCAN+U can choose the wrong magnetic order, or give one to a crystal that really has none."], "caution": "Some of these results are doubtful; see the notes after them.", "structure": {"cell": {"a": 4.999, "c": 14.662}, "sites": [["Na", "3a", 0, 0, 0], ["Mn", "3a", 0, 0, 0.2017], ["Mn", "3a", 0, 0, 0.7214], ["As", "3a", 0, 0, 0.5235], ["O", "9b", 0.0366, 0.3388, 0.1248], ["O", "9b", 0.0714, 0.7182, 0.2681]], "relaxed_in": "r²SCAN+U (U = 1.7 eV on Mn)", "starting_structure": "a calculated one from the Alexandria database"}, "values": {"sites": {"Na": {"Vzz_1e21_V_per_m2": 0.31, "asymmetry": 0.0, "isotope": "23Na", "quadrupole_coupling_size_MHz": 0.782, "highest_NQR_line_MHz": 0.391}, "Mn1": {"Vzz_1e21_V_per_m2": 1.34, "asymmetry": 0.0, "isotope": "55Mn", "quadrupole_coupling_size_MHz": 10.7, "highest_NQR_line_MHz": 3.2}, "Mn2": {"Vzz_1e21_V_per_m2": -0.83, "asymmetry": 0.0, "isotope": "55Mn", "quadrupole_coupling_size_MHz": 6.64, "highest_NQR_line_MHz": 1.99}, "As": {"Vzz_1e21_V_per_m2": 0.47, "asymmetry": 0.0, "Vzz_axis": "along c", "isotope": "75As", "quadrupole_coupling_size_MHz": 3.56, "highest_NQR_line_MHz": 1.78}, "O1": {"Vzz_1e21_V_per_m2": -9.46, "asymmetry": 0.83, "isotope": "17O", "quadrupole_coupling_size_MHz": 5.86, "highest_NQR_line_MHz": 1.59}, "O2": {"Vzz_1e21_V_per_m2": -9.69, "asymmetry": 0.55, "isotope": "17O", "quadrupole_coupling_size_MHz": 6.0, "highest_NQR_line_MHz": 1.71}}}, "ground_state": {"method": "r²SCAN+U", "program": "dft", "energy_above_hull_meV_per_atom": 45, "magnetic_order": "ferromagnetic"}, "notes_on_the_results": {"notes": ["By Löwdin's projections, As's p orbital along the axis of Vzz holds 0.66 electrons, and the two across it 0.67 each on average. These counts move charge from anions to cations, so they compare only between sites with like neighbours, and to about 0.03 electron. In our tests an imbalance of under 0.2 electron followed the gradient poorly.", "Where the asymmetry is near 1, Vzz's sign and axis say little.", "The remaining notes are on the crystal's structure and ground state.", "The gap depends on the magnetic order: on the k-points of the final runs in r²SCAN+U, an order with opposed spins at +0.6 meV per Mn has a gap about 0.4 eV wider than the given order's."]}, "run_times": {"this_property": ["r²SCAN+U single point with electric field gradients (10 atoms, 8×8×8 k-mesh, spin-polarised): 29 s on 16 vCPUs (Intel Xeon).", "r²SCAN+U single point (10 atoms, 8×8×8 k-mesh, spin-polarised): 29 s on 16 vCPUs (Intel Xeon).", "Together these used 15 vCPU-minutes."]}}